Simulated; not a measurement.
{"material": "amorphous NdScO₃ on Si", "family": "amorphous insulators on silicon, germanium and other cubic channels", "design": {"channel": "Si", "host": "Nd", "guest": "Sc", "share": 0.5, "nitrogen": 0}, "what": "one cell of amorphous NdScO₃", "formula": "Nd20Sc20O60", "method": "Quenched from the melt with the learned potential PET-MAD, which also gave the vibrations, and relaxed with its cell in r²SCAN (our DFT code). The gap with vibrations is from one snapshot, so its difference from the gap at rest is noisy. A gap is at Γ. It passes over one filled level for every 20 anions, and up to as many empty ones that are spread over fewer than ten atoms. The optical permittivity is from r²SCAN in VASP.", "check_against_measurements": {"summary": "This method failed its check, against internal photoemission from one group on 12 channels and photoemission from seven groups on silicon. Between channels, a change in the insulator's conduction edge over the channel's valence edge was 0.68 eV off (root mean square), where 0.5 was allowed and predicting no change gives 0.70. A change of insulator was 0.69 eV off for electrons, against 0.64, and 0.87 for holes, against 0.92. Without silica, both were about twice as far off as predicting no change. Against internal photoemission, the conduction edges of insulators other than silica lay 0.5 eV too low on silicon, on average, and 0.5 eV too high on germanium. Barriers for holes were 0.7 eV too high on average, and Al₂O₃'s and HfO₂'s on silicon 0.9 to 2.3 eV too high. Nine of the alloy channels weren't compared, SiGe among them. The channel's gap, which the barrier for electrons subtracts, is unchecked, as are the density, the permittivity and the bonds.", "properties": {}}, "known_limit": "Where our DFT code holds a lanthanide's 4f shell in the core, it uses pslibrary's PAW files with an added f projector. That projector was set by agreement with VASP, so a repeat in VASP isn't wholly independent.", "caveats": ["The learned potential treated Nd as La. DFT has Nd with its 4f shell in the core, so the edges leave out any 4f levels.", "By our own rule, a cell is partly crystallised if its cations' strongest Bragg peak is over half a perfect crystal's. Glassy ones have 0.15 to 0.4 of it, and some lie between.", "The hybrid's gaps of these glasses can miss those of real films by about 2 eV either way. Silica's is 9.9 eV against a measured 8.9 (Afanas'ev and Stesmans, 2000)."], "quench_ps": 13.8, "partly_crystallised": false, "density_g_cm3": 5.375, "optical_permittivity_zz": 4.138, "gap_ev": {"r2scan": 3.871, "hse06": 4.865, "dielectric_dependent_pbe0": 5.531, "dielectric_dependent_pbe0_with_vibrations": 5.217}, "cations": {"Nd": {"anions_around": 6.6, "median_bond_angstrom": 2.419}, "Sc": {"anions_around": 5.7, "median_bond_angstrom": 2.099}}, "largest_force_left_ev_angstrom": 0.044, "structure_from_learned_potential": {"lattice_angstrom": [[11.492, 0.0, 0.0], [0.0, 11.492, 0.0], [0.0, 0.0, 11.492]], "sites_fractional": [["O", 0.7104, 0.4984, 0.6757], ["Nd", 0.0997, 0.6571, 0.3621], ["Nd", 0.0243, 0.2609, 0.4059], ["Nd", 0.7887, 0.5956, 0.1631], ["O", 0.8714, 0.1327, 0.4134], ["O", 0.5148, 0.0138, 0.1334], ["O", 0.4197, 0.5172, 0.4302], ["Nd", 0.6219, 0.4743, 0.4602], ["Nd", 0.0267, 0.5569, 0.6408], ["Sc", 0.7373, 0.057, 0.4974], ["O", 0.355, 0.6539, 0.98], ["O", 0.4785, 0.3911, 0.6051], ["Nd", 0.9265, 0.9189, 0.1458], ["Sc", 0.5194, 0.2216, 0.5918], ["O", 0.1094, 0.9132, 0.7511], ["O", 0.536, 0.7696, 0.1825], ["O", 0.2941, 0.8887, 0.8881], ["O", 0.9318, 0.4774, 0.0638], ["Nd", 0.331, 0.3654, 0.3183], ["O", 0.1647, 0.4859, 0.9875], ["Sc", 0.6432, 0.9097, 0.2216], ["Nd", 0.5389, 0.4041, 0.0973], ["O", 0.6702, 0.242, 0.0781], ["O", 0.5382, 0.0472, 0.8878], ["O", 0.3803, 0.5942, 0.7173], ["Sc", 0.1275, 0.8328, 0.925], ["O", 0.6772, 0.4505, 0.2558], ["Sc", 0.0581, 0.388, 0.1344], ["O", 0.6037, 0.2404, 0.7528], ["Nd", 0.2769, 0.7721, 0.6376], ["O", 0.681, 0.6701, 0.4538], ["O", 0.4005, 0.9303, 0.3421], ["Sc", 0.8335, 0.7448, 0.4004], ["O", 0.9091, 0.6096, 0.3121], ["O", 0.1306, 0.6752, 0.8186], ["O", 0.6157, 0.0354, 0.3592], ["O", 0.1352, 0.1406, 0.7], ["Nd", 0.9465, 0.0449, 0.7962], ["O", 0.7807, 0.7982, 0.2377], ["O", 0.9538, 0.3897, 0.5437], ["O", 0.5027, 0.2697, 0.2546], ["Sc", 0.4528, 0.972, 0.5051], ["Sc", 0.7783, 0.821, 0.9049], ["O", 0.6699, 0.2661, 0.4957], ["Sc", 0.4554, 0.1006, 0.2765], ["O", 0.9625, 0.717, 0.5291], ["Nd", 0.4376, 0.7064, 0.3388], ["O", 0.1302, 0.9713, 0.092], ["O", 0.9435, 0.2548, 0.8172], ["Nd", 0.6571, 0.7845, 0.6267], ["O", 0.2311, 0.3265, 0.4982], ["O", 0.9464, 0.8927, 0.9391], ["Sc", 0.67, 0.067, 0.7658], ["O", 0.8488, 0.6703, 0.9654], ["O", 0.934, 0.504, 0.8119], ["O", 0.2597, 0.7248, 0.2452], ["O", 0.7676, 0.0422, 0.1706], ["O", 0.4351, 0.3587, 0.9181], ["O", 0.2843, 0.1415, 0.2209], ["Nd", 0.8144, 0.3144, 0.6608], ["O", 0.6926, 0.4533, 0.9438], ["O", 0.005, 0.8618, 0.3259], ["O", 0.3148, 0.9782, 0.6153], ["O", 0.2799, 0.1423, 0.9137], ["O", 0.5884, 0.0306, 0.6076], ["Nd", 0.7328, 0.2258, 0.2794], ["Sc", 0.2039, 0.1235, 0.069], ["Sc", 0.2544, 0.6012, 0.1142], ["Sc", 0.7735, 0.5654, 0.8416], ["O", 0.3896, 0.5101, 0.1848], ["Nd", 0.0131, 0.9268, 0.5231], ["Sc", 0.2541, 0.0227, 0.7741], ["O", 0.7791, 0.1072, 0.9076], ["Nd", 0.8401, 0.2982, 0.9859], ["O", 0.2011, 0.5981, 0.5354], ["Nd", 0.4665, 0.8401, 0.0003], ["O", 0.0983, 0.7116, 0.0534], ["O", 0.1826, 0.8278, 0.4719], ["Nd", 0.1431, 0.2957, 0.8341], ["Sc", 0.2538, 0.1567, 0.5571], ["O", 0.7632, 0.9108, 0.758], ["Nd", 0.2074, 0.9399, 0.2952], ["O", 0.4682, 0.7988, 0.5441], ["O", 0.3709, 0.1856, 0.701], ["O", 0.4105, 0.1476, 0.4619], ["O", 0.157, 0.4681, 0.2501], ["O", 0.0843, 0.2441, 0.0341], ["O", 0.1999, 0.4507, 0.7282], ["Sc", 0.2645, 0.5695, 0.853], ["O", 0.1333, 0.0849, 0.4432], ["O", 0.6755, 0.8849, 0.0231], ["O", 0.9335, 0.2961, 0.2251], ["Sc", 0.6555, 0.0707, 0.0293], ["Sc", 0.0155, 0.5927, 0.9542], ["Nd", 0.5345, 0.4696, 0.7802], ["O", 0.7956, 0.8926, 0.5003], ["Sc", 0.3134, 0.4717, 0.5853], ["O", 0.8136, 0.1116, 0.6537], ["O", 0.662, 0.7016, 0.8181], ["Sc", 0.4461, 0.1965, 0.8541]]}, "structure_after_r2scan": {"lattice_angstrom": [[11.395, 0.134, -0.13], [0.134, 11.227, -0.241], [-0.13, -0.241, 11.464]], "sites_fractional": [["O", 0.7103, 0.4912, 0.6774], ["Nd", 0.1069, 0.6607, 0.3678], ["Nd", 0.0243, 0.2635, 0.4017], ["Nd", 0.7858, 0.591, 0.162], ["O", 0.8745, 0.1374, 0.4184], ["O", 0.5085, 0.0085, 0.129], ["O", 0.4191, 0.52, 0.4314], ["Nd", 0.617, 0.4709, 0.4623], ["Nd", 0.0311, 0.5603, 0.6427], ["Sc", 0.7391, 0.0585, 0.4934], ["O", 0.351, 0.6581, 0.9875], ["O", 0.4794, 0.3932, 0.602], ["Nd", 0.9325, 0.897, 0.1411], ["Sc", 0.5203, 0.2217, 0.5903], ["O", 0.1079, 0.9113, 0.7436], ["O", 0.5451, 0.7567, 0.1784], ["O", 0.2961, 0.8884, 0.8826], ["O", 0.9283, 0.4756, 0.056], ["Nd", 0.3308, 0.3677, 0.3173], ["O", 0.1637, 0.4828, 0.9885], ["Sc", 0.6486, 0.9043, 0.2151], ["Nd", 0.5387, 0.4067, 0.1014], ["O", 0.6642, 0.2401, 0.0803], ["O", 0.5367, 0.0513, 0.882], ["O", 0.38, 0.5933, 0.725], ["Sc", 0.1295, 0.8324, 0.9233], ["O", 0.676, 0.452, 0.2578], ["Sc", 0.0508, 0.3906, 0.1405], ["O", 0.6016, 0.2467, 0.7555], ["Nd", 0.2782, 0.7718, 0.6436], ["O", 0.6891, 0.6628, 0.4568], ["O", 0.4064, 0.9245, 0.3398], ["Sc", 0.8383, 0.7355, 0.4016], ["O", 0.9209, 0.6026, 0.3042], ["O", 0.1314, 0.6718, 0.8208], ["O", 0.6237, 0.0424, 0.3478], ["O", 0.1269, 0.144, 0.6993], ["Nd", 0.943, 0.0442, 0.7955], ["O", 0.7866, 0.7906, 0.2358], ["O", 0.959, 0.3912, 0.5451], ["O", 0.503, 0.2706, 0.2561], ["Sc", 0.4452, 0.9657, 0.509], ["Sc", 0.7786, 0.8245, 0.8993], ["O", 0.6708, 0.2653, 0.4954], ["Sc", 0.4563, 0.099, 0.2787], ["O", 0.9705, 0.7174, 0.5273], ["Nd", 0.4386, 0.7032, 0.3325], ["O", 0.1322, 0.9697, 0.0963], ["O", 0.9336, 0.2568, 0.8237], ["Nd", 0.6594, 0.787, 0.6211], ["O", 0.2272, 0.3289, 0.4897], ["O", 0.9506, 0.8928, 0.9331], ["Sc", 0.6697, 0.0709, 0.7643], ["O", 0.8464, 0.6758, 0.9728], ["O", 0.9351, 0.508, 0.8066], ["O", 0.2572, 0.7297, 0.2492], ["O", 0.775, 0.0363, 0.1653], ["O", 0.4303, 0.3764, 0.9177], ["O", 0.28, 0.1495, 0.2256], ["Nd", 0.823, 0.3153, 0.6567], ["O", 0.69, 0.4598, 0.9546], ["O", 0.0145, 0.8615, 0.3227], ["O", 0.3151, 0.9811, 0.6207], ["O", 0.275, 0.1529, 0.9144], ["O", 0.5895, 0.0265, 0.6017], ["Nd", 0.7315, 0.2225, 0.2789], ["Sc", 0.2026, 0.1237, 0.0705], ["Sc", 0.2518, 0.6022, 0.117], ["Sc", 0.7732, 0.5633, 0.8463], ["O", 0.3905, 0.5151, 0.1908], ["Nd", 0.0169, 0.933, 0.5187], ["Sc", 0.2489, 0.0262, 0.7743], ["O", 0.7781, 0.1006, 0.9107], ["Nd", 0.8365, 0.2905, 0.9958], ["O", 0.2006, 0.6002, 0.5415], ["Nd", 0.4675, 0.8335, 0.9997], ["O", 0.0922, 0.7183, 0.0571], ["O", 0.1904, 0.8319, 0.4739], ["Nd", 0.1303, 0.3007, 0.8417], ["Sc", 0.2497, 0.1639, 0.5595], ["O", 0.768, 0.9103, 0.7522], ["Nd", 0.2078, 0.9416, 0.2967], ["O", 0.4669, 0.7908, 0.5464], ["O", 0.3681, 0.1983, 0.6999], ["O", 0.4077, 0.1449, 0.4632], ["O", 0.1597, 0.4713, 0.2521], ["O", 0.0754, 0.2425, 0.0359], ["O", 0.1989, 0.4433, 0.7274], ["Sc", 0.2692, 0.5606, 0.8568], ["O", 0.1327, 0.0861, 0.4406], ["O", 0.6719, 0.8792, 0.0205], ["O", 0.9252, 0.2977, 0.2224], ["Sc", 0.652, 0.0672, 0.0278], ["Sc", 0.0147, 0.5935, 0.9544], ["Nd", 0.5383, 0.4697, 0.7802], ["O", 0.7994, 0.8912, 0.4967], ["Sc", 0.312, 0.4693, 0.5882], ["O", 0.8137, 0.11, 0.6541], ["O", 0.662, 0.7024, 0.81], ["Sc", 0.442, 0.2063, 0.8545]]}, "run_times": ["r²SCAN and HSE06 on the channel's crystal in our DFT code (8 atoms): 26 s on 16 vCPUs (Intel Xeon).", "melt, quench and vibrations of the glass with PET-MAD, 6 runs (100 atoms): 2,525 to 7,124 s each on 4 vCPUs (AMD EPYC).", "r²SCAN relaxation of the glass in our DFT code, 6 runs (100 atoms): 123 to 867 s each on 16 vCPUs (AMD EPYC, Intel Xeon).", "levels of the glass in our DFT code, once with HSE06 and twice with dielectric-dependent PBE0, 6 runs (100 atoms): 252 to 1,923 s each on 16 vCPUs (AMD EPYC).", "melt and quench of the insulator on the channel with PET-MAD, 10 runs (214 atoms): 1,047 to 3,923 s each on 16 vCPUs (AMD EPYC).", "r²SCAN relaxation of the stack in our DFT code, 10 runs (214 atoms): 173 to 305 s each on 16 vCPUs (AMD EPYC, Intel Xeon)."]}